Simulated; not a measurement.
{"formula": "Rb3Pa2S5Br2", "space_group": "I4/mmm", "property": "relaxed structure and formation energy", "method": {"name": "r²SCAN+rVV10", "program": "dft", "known_error": "On compounds of Pa to Cm in our tests, with or without rVV10, it missed over 50 measured formation enthalpies by 0.07 to 0.08 eV per atom and 147 volumes by 2.2% on average. Its competing phases and elements may have used any of our builds. Put on one zero, their energies agreed within 0.13 meV per atom in nine of ten, but about one magnetic run in fifty ended in another state."}, "notes": ["A learned potential took the relaxation's first steps, and DFT finished it. No distortion of lower symmetry was looked for, except any that an order of spins or orbitals brings, so the crystal may be unstable against one.", "The values with spin–orbit coupling rest on a further run, with no atom moved and the spins started along c. All the others leave it out. With Pa to Cm we haven't tested the coupling's effect on the formation energy against measurement, and it can differ much between functionals and between programs.", "The hull is built from a list of measured and predicted phases of these elements, in the same method. Most of those were relaxed by a learned potential and then loosely by DFT, which in a few left the potential's cell as it was.", "In our tests the cohesive energies of Th to Cm missed by up to 1 eV per atom.", "A label such as Rb1 counts that element's sites, in the structure's order.", "Our list of phases has no other structure of this formula, so none was compared.", "Few compounds of Pa have been made, so a missing competing phase is likelier than usual.", "A partly filled 5f shell has several states in r²SCAN, and a calculation can end in one that is up to 0.1 eV per atom above the lowest, with another gap and another ranking of the magnetic orders.", "The moments on protactinium are the spins alone, without the orbital moment, which opposes the spin and is usually as large or larger. The real moments on protactinium, and their order, may be quite different, or they may vanish.", "Protactinium has no stable isotope, so this crystal is radioactive.", "r²SCAN+rVV10 can give a metal moments that are too large, or that the real one lacks, and can choose the wrong order."], "caution": "Some of these results are doubtful; see the notes after them.", "values": {"formation_energy_eV_per_atom": -1.836, "energy_above_hull_meV_per_atom": 67, "cohesive_energy_eV_per_atom": 4.72, "band_gap_eV": 0.0, "states_at_fermi_level_per_eV_per_atom": 0.93, "unenhanced_sommerfeld_coefficient_mJ_per_K2_per_mol_of_atoms": 2.19, "density_g_per_cm3": 4.46, "volume_Å3_per_atom": 32.26, "magnetic_order": "antiferromagnetic", "kind_of_order_is_decided_in_this_method": false, "net_moment_μB_per_formula_unit": 0.0, "formation_energy_with_spin_orbit_eV_per_atom": -1.843, "band_gap_with_spin_orbit_eV": 0.0, "states_at_fermi_level_with_spin_orbit_per_eV_per_atom": null, "dimensions_of_bonding": 3, "is_polar": false, "nearest_neighbours_Å": {"Pa–S": 2.62, "Pa–Br": 2.93, "Rb–Br": 3.42, "Rb–S": 3.46}, "neighbours": {"Rb1": "12 S (4 at 3.73 and 8 at 3.78 Å) [RbS₁₂ cuboctahedron]", "Rb2": "5 Br (1 at 3.42 and 4 at 3.78 Å) and 4 S at 3.46 Å", "Pa": "5 S (1 at 2.62 and 4 at 2.64 Å) and 1 Br at 2.93 Å [PaS₅Br octahedron]", "S1": "2 Pa at 2.62 Å (180° apart) and 4 Rb at 3.73 Å", "S2": "2 Pa at 2.64 Å (176° apart) and 4 Rb (2 at 3.46 and 2 at 3.78 Å)", "Br": "1 Pa at 2.93 Å and 5 Rb (1 at 3.42 and 4 at 3.78 Å)"}, "lowest_mixture_of_other_formulas": [{"formula": "RbPa2S5", "space_group": "Immm", "share_of_atoms": 0.667, "formation_energy_eV_per_atom": -1.862, "structure_is_from": "OQMD"}, {"formula": "RbBr", "space_group": "Pm-3m", "share_of_atoms": 0.333, "formation_energy_eV_per_atom": -1.985, "structure_is_from": "the Materials Project"}], "energy_above_that_mixture_meV_per_atom": 67}, "structure": {"cell": {"a": 5.275, "c": 27.822}, "sites": [["Rb", "2a", 0, 0, 0], ["Rb", "4e", 0, 0, 0.1778], ["Pa", "4e", 0, 0, 0.406], ["S", "2b", 0, 0, 0.5], ["S", "8g", 0, 0.5, 0.0974], ["Br", "4e", 0, 0, 0.3008]], "relaxed_in": "r²SCAN+rVV10", "before_relaxation": {"source": "a calculated one from the Alexandria database", "space_group": "I4/mmm", "cell": {"a": 5.305, "c": 28.38}, "sites": [["Rb", "2a", 0, 0, 0], ["Rb", "4e", 0, 0, 0.1775], ["Pa", "4e", 0, 0, 0.4074], ["S", "2b", 0, 0, 0.5], ["S", "8g", 0, 0.5, 0.0961], ["Br", "4e", 0, 0, 0.3032]]}}, "notes_on_the_results": {"notes": ["The states at the Fermi level are averaged over about 0.1 eV. Its bands overlap so little that this average may be what gives it most of them, so they and the Sommerfeld coefficient are only rough.", "Through its 5 S and 1 Br, Pa shares corners with 5 Pa (Pa–S–Pa 176 to 180°). That count leaves out Rb.", "The formation energy is relative to bcc Rb, tetragonal Pa, orthorhombic S₈ and solid Br₂.", "The RbBr in the mixture lies 3 meV per atom below its usual form, which is in space group Fm-3m (COD 9009737).", "The magnetic order is undecided, since the lowest states are too close to rank with confidence.", "Any gap is under 0.05 eV, as the valence and conduction bands touch or nearly do. r²SCAN puts the filled 5f levels of protactinium too high and the empty ones too low, which can close a gap.", "The search for the ground state has two passes, and its times and messages cover both. That descent is used where it ends clearly lower. The competing phases had no such descent, so a magnetic one may have a lower state too, which would raise the crystal against it.", "The filling of the orbitals can lower the symmetry, and so split sites and k-points that would be equivalent. The space group, polarity and names of k-points here are those of the structure with any slight distortion averaged out.", "No value is given for the states at the Fermi level with spin–orbit coupling, since the states vary too steeply with energy there for an average to describe them."]}, "run_times": {"relaxation_and_ground_state": ["The learned potential PET-MAD, first guess at the structure, which DFT may not use (12 atoms): 10 s on 4 vCPUs (AMD EPYC).", "r²SCAN+rVV10 single point, 13 runs (spin-polarised): from 44 s (12 atoms, 64 k-points, light settings) to 29 min (24 atoms, 128 k-points) on 4 vCPUs (Intel Xeon), summing to 54 min.", "r²SCAN+rVV10 single point, 9 runs (spin-polarised): from 25 s (12 atoms, 200 k-points, light settings) to 2.6 min (12 atoms, 256 k-points) on 16 vCPUs (Intel Xeon), summing to 8.7 min.", "r²SCAN+rVV10 relaxation, 2 runs (12 atoms, 100 k-points, spin-polarised): 2.3 min (6 steps) and 3.3 min (4 steps) on 16 vCPUs (Intel Xeon).", "r²SCAN+rVV10 relaxation (12 atoms, 100 k-points, spin-polarised, 6 steps): 13 min on 4 vCPUs (Intel Xeon).", "r²SCAN+rVV10 single point (12 atoms, 128 k-points, light settings): 12 s on 4 vCPUs (Intel Xeon).", "r²SCAN+rVV10 single point, 6 runs (spin-polarised, light settings): from 10 s (12 atoms, 64 k-points) to 35 s (24 atoms, 100 k-points) on 16 vCPUs (Intel Xeon), summing to 2.1 min.", "r²SCAN+rVV10 relaxation, 2 runs (12 atoms, spin-polarised): 14 s (100 k-points, 6 steps) and 29 s (240 k-points, 2 steps) on 16 vCPUs.", "r²SCAN+rVV10 search for the lowest filling of the orbitals, 11 runs (spin-polarised): from 45 s (12 atoms, 25 k-points) to 6.2 min (12 atoms, 144 k-points, light settings) on 4 vCPUs (Intel Xeon), summing to 26 min.", "r²SCAN+rVV10 relaxation (12 atoms, 100 k-points, spin-polarised, 5 steps): 1.9 min on 4 vCPUs (Intel Xeon).", "r²SCAN+rVV10 relaxation (24 atoms, 75 k-points, spin-polarised, 5 steps): 46 s on 16 vCPUs (Intel Xeon).", "r²SCAN+rVV10 single point, 7 runs: from 21 s (12 atoms, 64 k-points, spin-polarised, light settings) to 3.8 min (24 atoms, 100 k-points, spin-polarised, light settings) on 4 vCPUs (Intel Xeon), summing to 11 min.", "r²SCAN+rVV10 single point (48 atoms, 36 k-points, spin-polarised, light settings): 2.7 min on 16 vCPUs (Intel Xeon).", "r²SCAN+rVV10 single point with band energies (24 atoms, 128 k-points, bands at 76 k-points, spin-polarised): 3.9 min on 16 vCPUs (Intel Xeon).", "r²SCAN+rVV10 search for the lowest filling of the orbitals with band energies (24 atoms, 128 k-points, bands at 76 k-points, spin-polarised): 1.9 min on 16 vCPUs (Intel Xeon).", "r²SCAN+rVV10 single point with density of states (24 atoms, 32 k-points, 256-point k-mesh for the density of states, spin-polarised): 2.0 min on 16 vCPUs (Intel Xeon).", "r²SCAN+rVV10 search for the lowest filling of the orbitals with density of states (24 atoms, 32 k-points, 256-point k-mesh for the density of states, spin-polarised): 95 s on 16 vCPUs (Intel Xeon).", "r²SCAN+rVV10+SOC single point with density of states (24 atoms, 32 k-points, 256-point k-mesh for the density of states): 2.1 min on 16 vCPUs (Intel Xeon).", "Together these used 16 vCPU-hours."]}}